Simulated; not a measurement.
{"material": "amorphous SiO₂/largely crystalline HfO₂ with an oxide layer of 50% Ho and 50% Lu", "family": "dipole layers between amorphous silica and largely crystalline hafnia", "design": {"dopant": "Lu", "codopant": "Ho", "share": 50}, "added_cations_1e14_per_cm2": {"Ho": 3.63, "Lu": 3.63}, "method": "Learned potentials made this structure. NEP89 quenched the two films, and PET-MAD relaxed them, and then, with every mass set to 25 u, melted the middle of the stack at 5000 K, held it at 3200 K for 4.5 ps, cooled it to 1400 K in 9 ps and then to 100 K, and relaxed it. r²SCAN in our DFT code at 500 eV (PAW, Γ point, dipole correction) then relaxed it for up to 12 steps, towards 0.12 eV/Å. Atoms tagged 0 stayed where the potentials put them, and those tagged 2 moved as one body. The undoped stacks' and crystalline oxides' values were calculated beforehand in our DFT code, with the same PAW files. A threshold shift is the vacuum step of a blank, which is the same stack with a layer of HfO₂, less this stack's. The learned potential is poor for open 4f shells, so it melted Y in place of Ho, and only the DFT relaxation tells the two apart. There Ho is trivalent, with its 4f electrons held in the core, so their levels are left out of the gap.", "check_against_measurements": "This method missed its check: for six elements, differences between mean shifts were 0.32 V off, where 0.25 was allowed and predicting no change gives 0.44. That supports a large change's direction, and not its size. The other quantities are unchecked. No measured shift was compared for Ho. No measured shift was compared for Lu.", "limits": "There is no silicon channel, gate metal or fixed charge, and the layer was put at the interface by hand. The potentials have no explicit long-range electrostatics. PET-MAD's energies favour large dipoles more than r²SCAN's do, so it probably exaggerates differences between layers. The slab's free faces can set its gap. The melt's height is fixed by an assumed volume for each oxide, which the added thickness mostly repeats.", "note": "This is one small glass. Its step scatters from glass to glass by 0.6 to 1.2 V, depending on the layer, so only the mean of many is a prediction. A state's shares are as our DFT code divides it among the atoms, and another division would give other shares.", "caution": "Some of these results are doubtful; see the notes after them.", "zero_of_the_shifts": "The blank only adds HfO₂ to HfO₂, which should shift nothing, yet its vacuum step lies 0.26 ± 0.05 V from that of the stack with no layer, for an unknown cause. So the zero of these shifts is unsure by about that much, and those from the blank were mostly more negative than the measured ones. This layer's mean shift is negative from the blank and positive from the stack with no layer, so the calculation doesn't show which way it moves a threshold.", "threshold_shift_of_all_cells_V": {"mean": -0.219, "standard_error": 0.072, "cells": 128, "mean_from_the_stack_with_no_layer": 0.046}, "r2SCAN": {"vacuum_step_hafnia_less_silica_eV": -2.804, "slab_gap_eV": 2.611, "highest_filled_state_shares": {"O": 0.93, "Si": 0.03, "Hf": 0.0, "Lu": 0.04, "Ho": 0.0}, "lowest_empty_state_shares": {"O": 0.4, "Si": 0.0, "Hf": 0.6, "Lu": 0.0, "Ho": 0.0}, "threshold_shift_V": 1.39, "largest_force_left_eV_per_angstrom": 2.225, "dopants": {"Ho": {"effective_coordination_number": 5.25, "oxygen_bond_angstrom": 2.3, "share_of_its_oxygens_on_Si": 0.5, "share_of_its_oxygens_on_Hf": 0.64}, "Lu": {"effective_coordination_number": 4.85, "oxygen_bond_angstrom": 2.187, "share_of_its_oxygens_on_Si": 0.78, "share_of_its_oxygens_on_Hf": 0.28}}, "Si_O_Si_bridges": 37, "oxygens_on_one_Si": 22, "O_O_bonds": 0}, "structure_from_the_learned_potentials": {"cell_angstrom": [10.5, 10.5, 29.0], "elements": "O O O O O Si Si O Si Si Si O Si Si O O O Si O Si Si O O Si Si Si O O O O O Si O O O O O O O O Si O O O Si O O O O O O O O Si O O O Si Si O Si Si Si O Si O Si O O O O O Hf O O O Hf O Hf O O O O O O O Hf O O O Hf Hf O O O O Hf O O O O O O Hf Hf O Hf O Hf O O Hf O O Hf Hf O O Hf O Hf O Hf O Hf O Hf O O Hf O Hf O O Hf O O O O O O O Hf Hf Lu Lu O O O Ho O Ho O O O Ho Lu O O O O Lu Ho O", "tags": "10101100000011110010110100110001001100111010000101011100101101001011011021122222121211221221222121211111111222211122211221121112221212122121121111111111111111111111", "positions_angstrom": [[8.163, 0.541, 12.398], [6.463, 9.793, 5.214], [6.383, 8.001, 12.231], [7.145, 3.904, 5.595], [5.921, 3.698, 17.487], [9.28, 0.825, 8.994], [5.062, 9.721, 6.052], [4.737, 3.018, 6.138], [2.286, 0.317, 6.132], [1.471, 7.931, 7.401], [6.609, 5.971, 8.487], [3.157, 4.156, 7.868], [2.38, 5.367, 11.637], [9.879, 4.473, 11.938], [1.413, 8.112, 8.999], [3.732, 4.617, 12.11], [5.326, 6.929, 8.113], [5.747, 4.28, 6.33], [2.078, 6.852, 12.153], [3.699, 2.698, 7.328], [9.563, 10.364, 11.839], [4.473, 2.109, 11.257], [3.79, 0.089, 5.496], [4.286, 3.123, 12.492], [8.681, 3.822, 6.163], [6.807, 9.943, 8.481], [9.703, 10.291, 10.161], [0.692, 8.522, 14.354], [4.597, 8.189, 5.942], [6.177, 4.528, 7.881], [0.676, 4.201, 8.507], [3.629, 1.619, 9.921], [8.748, 3.639, 7.783], [8.982, 10.395, 5.275], [9.533, 5.926, 12.469], [6.658, 6.368, 10.088], [1.889, 9.407, 6.843], [8.011, 6.479, 7.767], [9.771, 2.205, 9.665], [7.64, 0.789, 8.864], [2.147, 4.108, 9.101], [4.516, 2.015, 8.547], [5.752, 3.283, 13.193], [9.978, 0.842, 7.491], [9.97, 1.032, 5.875], [5.452, 10.163, 7.591], [8.366, 7.775, 5.452], [2.378, 2.72, 9.915], [2.732, 6.909, 7.148], [9.555, 8.794, 12.199], [0.962, 0.732, 5.268], [7.096, 2.823, 19.729], [3.146, 0.125, 10.122], [1.977, 9.38, 14.773], [9.45, 2.54, 5.516], [2.49, 1.681, 7.005], [4.33, 7.816, 10.625], [7.912, 9.303, 5.793], [5.914, 7.786, 10.644], [6.552, 9.044, 9.79], [9.066, 6.73, 6.507], [7.402, 3.015, 17.005], [4.341, 6.862, 6.803], [4.889, 5.607, 5.898], [2.098, 7.031, 16.63], [9.337, 5.275, 5.825], [9.752, 3.675, 9.046], [3.436, 6.871, 17.608], [0.046, 7.358, 6.837], [2.365, 5.386, 10.04], [9.409, 4.534, 10.381], [7.828, 9.237, 7.427], [9.608, 9.442, 22.246], [5.288, 8.697, 16.114], [9.573, 2.442, 20.217], [0.221, 0.692, 21.966], [6.94, 7.692, 23.337], [5.788, 2.442, 23.776], [4.349, 2.44, 22.256], [2.98, 9.434, 23.719], [5.475, 7.5, 18.975], [0.536, 5.942, 23.782], [0.332, 0.646, 12.51], [5.789, 5.945, 23.776], [6.966, 5.488, 19.642], [9.998, 8.994, 17.527], [6.941, 4.193, 23.342], [2.979, 5.937, 23.73], [4.198, 9.462, 20.173], [0.222, 4.19, 21.97], [9.606, 2.442, 22.249], [0.213, 7.759, 19.208], [2.943, 0.69, 21.771], [5.469, 4.19, 21.96], [2.98, 2.432, 23.735], [1.968, 1.285, 18.423], [9.607, 5.942, 22.245], [7.239, 3.148, 15.413], [0.537, 2.439, 23.786], [8.707, 3.74, 17.632], [7.412, 1.439, 17.421], [1.716, 6.525, 19.839], [9.355, 6.527, 14.902], [5.499, 6.966, 16.942], [8.927, 7.841, 16.188], [7.595, 7.029, 17.473], [1.05, 10.279, 17.373], [5.47, 7.688, 21.951], [4.352, 5.938, 22.256], [2.946, 7.678, 21.77], [8.228, 2.446, 23.714], [7.425, 7.586, 19.524], [4.195, 2.56, 20.13], [2.62, 3.828, 18.087], [1.689, 7.687, 23.355], [1.687, 4.187, 23.362], [8.196, 4.192, 21.757], [4.114, 5.622, 20.109], [3.485, 7.647, 19.584], [8.196, 0.696, 21.757], [6.937, 0.693, 23.34], [1.867, 9.038, 18.976], [3.516, 0.76, 19.514], [8.228, 9.443, 23.707], [2.189, 4.599, 19.794], [2.257, 8.698, 16.314], [8.762, 4.21, 19.62], [2.944, 4.18, 21.778], [0.538, 9.44, 23.783], [4.353, 9.438, 22.248], [6.026, 0.61, 15.03], [1.689, 0.688, 23.358], [3.33, 2.66, 13.74], [0.224, 7.693, 21.961], [5.612, 4.005, 19.489], [5.789, 9.442, 23.769], [8.228, 5.946, 23.709], [7.691, 8.654, 14.915], [8.199, 7.69, 21.754], [10.143, 1.176, 17.684], [9.338, 6.324, 19.925], [5.467, 0.692, 21.954], [6.132, 10.417, 16.963], [0.728, 2.943, 17.575], [7.588, 2.201, 13.479], [0.745, 6.507, 13.85], [7.182, 9.478, 18.555], [0.737, 3.167, 15.684], [4.611, 0.623, 17.902], [4.995, 3.64, 15.309], [2.206, 6.154, 15.324], [8.529, 0.713, 19.326], [3.286, 9.415, 13.858], [1.479, 0.342, 15.398], [0.325, 4.276, 19.088], [1.108, 2.183, 13.791], [2.479, 8.675, 10.619], [0.68, 6.822, 17.4], [1.086, 4.406, 12.237], [5.309, 5.679, 15.532], [9.465, 9.186, 20.086], [8.301, 7.526, 13.071], [5.488, 9.32, 13.955], [9.367, 3.253, 12.865]]}, "structure_after_r2SCAN": {"cell_angstrom": [10.5, 10.5, 29.0], "elements": "O O O O O Si Si O Si Si Si O Si Si O O O Si O Si Si O O Si Si Si O O O O O Si O O O O O O O O Si O O O Si O O O O O O O O Si O O O Si Si O Si Si Si O Si O Si O O O O O Hf O O O Hf O Hf O O O O O O O Hf O O O Hf Hf O O O O Hf O O O O O O Hf Hf O Hf O Hf O O Hf O O Hf Hf O O Hf O Hf O Hf O Hf O Hf O O Hf O Hf O O Hf O O O O O O O Hf Hf Lu Lu O O O Ho O Ho O O O Ho Lu O O O O Lu Ho O", "tags": "10101100000011110010110100110001001100111010000101011100101101001011011021122222121211221221222121211111111222211122211221121112221212122121121111111111111111111111", "positions_angstrom": [[8.044, 0.636, 12.176], [6.463, 9.793, 5.214], [6.359, 8.08, 12.145], [7.145, 3.904, 5.595], [6.548, 4.698, 16.865], [9.275, 0.804, 8.983], [5.062, 9.721, 6.052], [4.737, 3.018, 6.138], [2.286, 0.317, 6.132], [1.471, 7.931, 7.401], [6.609, 5.971, 8.487], [3.157, 4.156, 7.868], [2.441, 5.572, 11.474], [10.037, 4.518, 11.801], [1.454, 8.178, 9.003], [3.812, 4.888, 11.96], [5.326, 6.929, 8.113], [5.747, 4.28, 6.33], [1.976, 6.938, 12.148], [3.699, 2.698, 7.328], [9.438, 10.319, 11.786], [4.682, 2.326, 11.147], [3.79, 0.089, 5.496], [4.361, 3.381, 12.334], [8.681, 3.822, 6.163], [6.807, 9.943, 8.481], [9.655, 10.228, 10.128], [0.996, 8.582, 14.206], [4.597, 8.189, 5.942], [6.177, 4.528, 7.881], [0.676, 4.201, 8.507], [3.702, 1.73, 9.948], [8.748, 3.639, 7.783], [8.982, 10.395, 5.275], [9.684, 5.853, 12.572], [6.656, 6.372, 10.092], [1.889, 9.407, 6.843], [8.011, 6.479, 7.767], [9.754, 2.199, 9.666], [7.631, 0.8, 8.858], [2.154, 4.168, 9.088], [4.516, 2.015, 8.547], [5.812, 3.772, 12.957], [9.978, 0.842, 7.491], [9.97, 1.032, 5.875], [5.452, 10.163, 7.591], [8.366, 7.775, 5.452], [2.432, 2.828, 9.989], [2.732, 6.909, 7.148], [9.252, 8.792, 12.314], [0.962, 0.732, 5.268], [7.838, 3.636, 19.032], [3.218, 0.26, 10.234], [2.288, 9.644, 14.171], [9.45, 2.54, 5.516], [2.49, 1.681, 7.005], [4.283, 7.772, 10.568], [7.912, 9.303, 5.793], [5.866, 7.787, 10.593], [6.513, 9.052, 9.775], [9.066, 6.73, 6.507], [7.969, 3.934, 16.291], [4.341, 6.862, 6.803], [4.889, 5.607, 5.898], [3.03, 7.588, 16.032], [9.337, 5.275, 5.825], [9.755, 3.663, 9.023], [4.4, 7.566, 16.948], [0.046, 7.358, 6.837], [2.384, 5.532, 9.891], [9.411, 4.608, 10.314], [7.828, 9.237, 7.427], [10.348, 10.278, 21.534], [5.671, 9.67, 15.659], [10.324, 3.258, 19.5], [0.961, 1.528, 21.254], [7.679, 8.528, 22.625], [6.528, 3.278, 23.064], [5.089, 3.276, 21.544], [3.72, 10.269, 23.007], [6.324, 8.372, 18.288], [1.276, 6.778, 23.07], [0.276, 0.524, 12.427], [6.529, 6.781, 23.064], [7.781, 6.351, 19.004], [10.796, 9.617, 16.905], [7.68, 5.028, 22.63], [3.719, 6.773, 23.018], [4.938, 10.33, 19.45], [0.961, 5.026, 21.258], [10.345, 3.278, 21.537], [1.011, 8.431, 18.523], [3.683, 1.526, 21.059], [6.208, 5.026, 21.248], [3.72, 3.268, 23.023], [2.658, 2.054, 17.701], [10.347, 6.778, 21.533], [7.581, 4.054, 14.738], [1.276, 3.275, 23.074], [9.321, 4.608, 16.914], [8.061, 2.347, 16.676], [2.568, 7.26, 19.155], [9.645, 6.79, 14.882], [6.602, 7.997, 16.206], [9.768, 8.665, 15.378], [8.59, 7.986, 17.006], [1.755, 10.945, 16.759], [6.21, 8.524, 21.239], [5.091, 6.774, 21.544], [3.686, 8.514, 21.058], [8.967, 3.282, 23.002], [8.246, 8.55, 18.89], [4.837, 3.479, 19.422], [3.347, 4.607, 17.213], [2.428, 8.523, 22.643], [2.426, 5.023, 22.65], [8.936, 5.028, 21.045], [4.925, 6.445, 19.418], [4.33, 8.455, 18.849], [8.936, 1.532, 21.045], [7.677, 1.529, 22.628], [2.624, 9.762, 18.308], [4.201, 1.64, 18.844], [8.967, 10.279, 22.995], [3.024, 5.343, 18.992], [2.976, 9.234, 15.661], [9.52, 5.042, 18.895], [3.684, 5.016, 21.066], [1.277, 10.276, 23.071], [5.093, 10.274, 21.536], [6.604, 1.216, 14.4], [2.428, 1.524, 22.646], [3.385, 2.825, 13.472], [0.964, 8.529, 21.249], [6.41, 4.922, 18.879], [6.528, 10.278, 23.057], [8.968, 6.782, 22.997], [7.84, 8.886, 14.632], [8.938, 8.526, 21.042], [10.842, 1.898, 16.96], [10.2, 7.053, 19.338], [6.206, 1.528, 21.242], [6.735, 11.303, 16.358], [1.438, 3.699, 16.838], [7.595, 2.517, 13.074], [1.018, 6.154, 14.033], [7.853, 10.438, 17.882], [1.198, 4.129, 14.939], [5.308, 1.671, 17.264], [5.341, 4.837, 14.865], [3.159, 6.528, 14.842], [9.2, 1.614, 18.589], [3.454, 9.672, 13.068], [1.797, 0.67, 14.736], [1.117, 4.993, 18.354], [1.22, 2.367, 13.293], [2.494, 8.805, 10.679], [1.599, 7.386, 16.799], [1.223, 4.473, 11.996], [6.269, 6.73, 14.778], [10.127, 9.945, 19.356], [8.158, 7.244, 13.052], [5.848, 9.853, 13.429], [9.651, 3.19, 12.615]]}, "notes_on_the_results": {"known_limit": "Where our DFT code holds a lanthanide's 4f shell in the core, it uses pslibrary's PAW files with an added f projector. That projector was set by agreement with VASP, so a repeat in VASP isn't wholly independent. "}, "run_times": ["melt and quench of 2 cells with the learned potential PET-MAD, 64 runs (164 atoms): 3,390 to 8,119 s each on 4 vCPUs (AMD EPYC).", "r²SCAN relaxation in our DFT code, 128 runs (164 atoms): 139 to 1,400 s each on 16 vCPUs (AMD EPYC, Intel Xeon).", "HSE06 single point in our DFT code, 4 runs (164 atoms): 642 to 1,086 s each on 16 vCPUs (AMD EPYC, Intel Xeon)."]}